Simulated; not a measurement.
{"formula": "Cs2AgBiBr6", "space_group": "Fm-3m", "property": "the electronic and static permittivities, Born charges and optical vibrations at Γ", "method": {"name": "the dielectric response, starting from the crystal as relaxed in r²SCAN+D3", "program": "our DFT code", "run_in": "r²SCAN+D3", "as_run": ["Our DFT code calculated the response to a field and the vibrations at Γ by perturbation theory in r²SCAN+D3, for the relaxed crystal."], "by_quantity": ["birefringence: r²SCAN+D3, of the electrons alone, at long wavelengths; in size", "refractive index: r²SCAN+D3, of the electrons alone, at long wavelengths"], "in_general": "Perturbation theory gives the electronic permittivity and, except in most magnets, the Born charges. Where it can't take the ground state's functional, another stands in. Harmonic vibrations give the ions' part. Against measurements, r²SCAN's electronic permittivity was typically 5% off (HSE06's 2%), at worst 31% high or 66% low, and the top frequency 3%. Across 120 crystals, r²SCAN's static permittivity was typically 4% off below 20, and 21% above. Our DFT code gives the electrons' response and force constants. A repeat uses VASP. Our own scripts take slopes where runs give only forces or Berry phases, impose symmetry and sum rules, find the modes, and apply Gonze and Lee's formulas."}, "notes": ["Our DFT code calculated the response to a field and the vibrations at Γ by perturbation theory in r²SCAN+D3, for the relaxed crystal."], "caution": "Some of these results are doubtful; see the notes after them.", "structure": {"cell": {"a": 11.268}, "sites": [["Cs", "8c", 0.25, 0.25, 0.25], ["Ag", "4a", 0, 0, 0], ["Bi", "4b", 0.5, 0.5, 0.5], ["Br", "24e", 0.2476, 0, 0]], "relaxed_in": "r²SCAN+D3", "starting_structure": "a calculated one from the Materials Project"}, "values": {"electronic_permittivity": 4.56, "static_permittivity": 11.7, "refractive_index": 2.136, "birefringence": 0, "lowest_optical_vibration_at_Γ_in_cm⁻¹": -15, "highest_vibration_at_Γ_without_the_longitudinal_shift_in_cm⁻¹": 180, "highest_vibration_at_Γ_with_the_longitudinal_shift_in_cm⁻¹": 180}, "notes_on_the_results": {"notes": ["Electronic permittivity ε∞, with the ions held: 4.56. Well below the gap and above the vibrations, the mean gives a refractive index of 2.136.", "Born charges in e, as means over directions: Cs +1.32, Ag +1.75, Bi +4.81, Br −1.53 (principal values −3.07, −0.76 and −0.76).", "Static permittivity, with the ions free and the cell held: 11.7. Of the 7.18 that the ions add to the mean, 3.29 comes from the vibration at 55 cm⁻¹ (kinetic energy 66% Br and 22% Ag), 2.21 from that at 146 cm⁻¹ (72% Br and 27% Bi) and 1.67 from that at 37 cm⁻¹ (71% Cs and 11% Bi). No mean frequency of the polar vibrations is given, since the lowest vibration came out imaginary.", "Optical vibrations at Γ, without the longitudinal shift, in cm⁻¹: 15i (×3), 37 (×3), 37* (×3), 45 (×3), 55* (×3), 71 (×3), 101* (×3), 138 (×2), 146* (×3), 180. Those marked * are infrared-active. The lowest one's kinetic energy is 100% Br, and the highest one's 100% Br. With the field that a long polar wave brings, the highest frequency in any direction is 180 cm⁻¹.", "The lowest frequency is too near zero to tell whether the crystal would distort, since for such a vibration a real one under 20 cm⁻¹ can't be told from an imaginary one."], "on_the_method": {"caveats": ["No mean frequency of the polar vibrations is given, since the lowest vibration came out imaginary.", "The lowest frequency is too near zero to tell whether the crystal would distort, since for such a vibration a real one under 20 cm⁻¹ can't be told from an imaginary one."]}}, "run_times": {"this_calculation": ["Our DFT code, r²SCAN+D3 DFPT Γ-point phonons, permittivity and Born charges with their ground state (10 atoms, 4×4×4 k-mesh, 4×4×4 k-mesh for the field's response in a reduced basis): 90 s on 16 vCPUs (AMD EPYC)."]}}